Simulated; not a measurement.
{"formula": "PbTaSe2", "space_group": "P-6m2", "property": "sound speeds, the Debye temperature, and rough estimates of the thermal conductivity", "method": {"name": "Christoffel's equation for sound, starting from the crystal as relaxed in vdW-DF3-opt2", "program": "VASP 6.6.1", "run_in": "vdW-DF3-opt2", "by_quantity": ["Debye temperature, longitudinal speed of sound, transverse speed of sound: vdW-DF3-opt2, from the elastic constants"], "in_general": "The elastic constants, from strained cells in the ground state's own method, give the speeds and the Debye temperature. Cahill's model gives the conductivity of a glass, and Slack's formula a rough one for the crystal, with no scattering calculated and the anharmonicity guessed from Poisson's ratio. In our test on 51 measured crystals, with r²SCAN's elastic constants, Slack's was typically off by a factor of 2.6, either way. The ground state's own program gives the stresses. Our own scripts fit the elastic constants to them, and apply the published formulas."}, "values": {"longitudinal_sound_speed_of_a_polycrystal_in_km/s": 3.18, "shear_sound_speed_of_a_polycrystal_in_km/s": 1.53, "Debye_mean_of_the_sound_speeds_in_km/s": 1.49, "highest_sound_speed_in_any_direction_in_km/s": 4.12, "lowest_sound_speed_in_any_direction_in_km/s": 0.7, "acoustic_impedance_of_a_polycrystal_in_MRayl": 29.7, "Debye_temperature_from_the_elastic_constants_in_K": 154, "least_lattice_thermal_conductivity_at_300_K_by_Cahill's_model_in_W/(m_K)": 0.4, "lattice_thermal_conductivity_at_300_K_by_Slack's_formula_in_W/(m_K)": null}, "structure": {"cell": {"a": 3.451, "c": 9.414}, "sites": [["Pb", "1a", 0, 0, 0], ["Ta", "1d", "1/3", "2/3", 0.5], ["Se", "2g", 0, 0, 0.3233]], "relaxed_in": "vdW-DF3-opt2", "starting_structure": "a measured one from the Crystallography Open Database"}, "notes_on_the_results": {"notes": ["Sound, from the elastic constants by VASP's vdW-DF3-opt2: in a polycrystal 3.18 km/s lengthwise and 1.53 in shear, from a bulk modulus of 65.4 GPa, a shear modulus of 21.7 GPa and a density of 9.34 g/cm³. Its acoustic impedance is 29.7 MRayl.", "The three waves' speeds in km/s are 3.74, 2.22 and 0.70 along a; 4.12, 0.70 and 0.70 along c. Over all directions they range from 0.70 to 4.12.", "Debye temperature: 154 K, from a mean speed of 1.49 km/s, which is over the single crystal's directions and weights the slowest waves most.", "Cahill's model gives 0.40 W/(m K) at 300 K for the conductivity that its lattice would have as a glass, which is roughly the least that it could have.", "In vdW-DF3-opt2 it is a metal, whose electrons carry and scatter heat, so Slack's estimate is left out."]}, "run_times": {"this_calculation": ["The learned potential PET-OMat, finite-difference Hessian to precondition DFT's relaxation, 4 runs (4 atoms): 7 to 8 s each on 4 vCPUs (Intel Xeon), summing to 30 s.", "VASP, vdW-DF3-opt2 relaxation in a fixed cell for the elastic constants, 4 runs (4 atoms, 3,528 k-points): from 3.5 min to 28 min (both of those: 3 steps) on 16 vCPUs, summing to 57 min.", "Together these used 15 vCPU-hours."]}}